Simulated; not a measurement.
{"formula": "NaAsF6", "space_group": "Fm-3m", "property": "large polarons", "method": {"name": "r²SCAN, by Fröhlich's model and Feynman's solution of it, from the band masses, the Born charges and the vibrations at Γ", "program": "dft", "known_error": "In our tests on six simple semiconductors and halides, the electrons' coupling lay within 20% of the value that follows from measurements in five (listed by Devreese, arXiv:cond-mat/0004497) and was half of it in CuCl (whose measured phonon we took from memory), and holes, edges of d or f bands and compounds of Pb, Bi or Po weren't tested."}, "notes": ["Spin–orbit coupling is left out. Where an edge is made of the levels of As, other than s levels, it can change that carrier's mass severalfold, and the other values change with the mass.", "Masses are in electron masses, at the polar phonons' energy from each band edge, and α is the Fröhlich coupling. The model leaves out short-range forces, which can trap a carrier whatever its α.", "The remaining notes are on the crystal's structure and ground state.", "A real form can lie above another if it is made at high pressure or temperature. DFT can also misrank two forms, as r²SCAN puts rutile above anatase, and hcp Co above bcc.", "The gap of a halide in r²SCAN is typically 25 to 35% too narrow, by our tests."], "caution": "Some of these results are doubtful; see the notes after them.", "values": {"electron_frohlich_coupling": null, "electron_polaron_binding_meV": null, "electron_polaron_mass_m_e": null, "hole_frohlich_coupling": null, "hole_polaron_binding_meV": null, "hole_polaron_mass_m_e": null, "mean_longitudinal_polar_phonon_meV": null}, "structure": {"cell": {"a": 8.009}, "sites": [["Na", "4a", 0, 0, 0], ["As", "4b", 0.5, 0.5, 0.5], ["F", "24e", 0.2833, 0, 0]], "relaxed_in": "r²SCAN", "starting_structure": "a calculated one from the Materials Project"}, "ground_state": {"method": "r²SCAN", "program": "dft", "energy_above_hull_meV_per_atom": 10, "magnetic_order": "none"}, "notes_on_the_results": {"notes": ["A vibration at Γ is imaginary, at 39i cm⁻¹, so the crystal would distort. That vibration's kinetic energy is 100% F.", "ε∞ is 1.70. What follows is for the undistorted crystal, and leaves out any vibration that stays imaginary with the long wave's own field. By the others, 1/ε∞ − 1/ε₀, as a mean over directions, is 0.275. The longitudinal polar modes that screen most lie between 28 and 93 meV. One mean stands for them only roughly. Of all this, only ε∞ counts as a value.", "Electrons, at Γ: the conductivity mass is 0.88, and α uses ⟨√m⟩² = 0.88. Summed over the polar modes, α is 4.55, and with a mean phonon of 47 meV the length √(ħ/2mω) is 9.7 Å. The polaron is bound by 227 meV, and its mass is 2.8. None of these numbers for the electrons counts as a value, since the crystal would distort.", "Holes, at Γ: the conductivity mass is 7.1, and α uses ⟨√m⟩² = 8.5, over 3 bands. Summed over the polar modes, α is 14.21, and with a mean phonon of 47 meV the length √(ħ/2mω) is 3.1 Å. The polaron is bound by 1130 meV, and its mass is 6000. The bands' mixing, which is left out, would make the polaron heavier. By direction and band, the masses run from about 3.9 to 96 or more, so one mass stands for them only roughly. The polaron's binding and mass are unsure, since so strongly coupled a carrier may well trap itself and hop, which a large polaron's model doesn't describe. None of these numbers for the holes counts as a value, since the crystal would distort.", "The remaining notes are on the crystal's structure and ground state.", "The crystal lies 10 meV per atom above another structure of this formula, one from the Materials Project in space group R-3."]}, "run_times": {"this_property": ["r²SCAN DFPT Γ-point phonons, permittivity and Born charges with their ground state (8 atoms, 4×4×4 k-mesh, further k-points of its own for the field's response): 41 s on 4 vCPUs (Intel Xeon).", "r²SCAN single point with band energies (8 atoms, 4×4×4 k-mesh, bands at 49 k-points): 13 s on 4 vCPUs (Intel Xeon).", "Together these used 3.6 vCPU-minutes."]}}